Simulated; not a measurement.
{"formula": "NdAuSn", "space_group": "P6_3mc", "property": "plasma frequency and Fermi velocity", "method": {"name": "r²SCAN", "program": "Our DFT code and BoltzTraP2 26.3.1", "known_error": "In our tests on 28 metals, its plasma frequencies missed the measured ones by 13% in the median and were mostly too high, most of all in the magnets Fe and FeSn, at 1.7 and 2.6 times the measured."}, "notes": ["BoltzTraP2 interpolated the bands from 1820 irreducible k-points. The sums over the Fermi surface are at 300 K, without spin–orbit coupling. The plasma frequency is Drude's, unscreened. All electrons are taken to have one mean free path λ, which isn't calculated. Correlations that make electrons heavier are left out.", "The remaining notes are on the crystal's structure and ground state.", "Nd is calculated as trivalent, with its 4f electrons held in the core, so their moment and levels are left out. Its PAW file is pslibrary's, regenerated with an added f projector that was set by agreement with VASP.", "The ground state's values with spin–orbit coupling are our DFT code's without it, plus the changes that VASP finds in r²SCAN, since our DFT code can't add it with our PAW files that hold 4f electrons in the core."], "caution": "Some of these results are doubtful; see the notes after them.", "structure": {"cell": {"a": 4.741, "c": 7.71}, "sites": [["Nd", "2a", 0, 0, 0], ["Au", "2b", "1/3", "2/3", 0.1832], ["Sn", "2b", "1/3", "2/3", 0.7753]], "relaxed_in": "r²SCAN", "starting_structure": "a calculated one from the Materials Project"}, "values": {"plasma_frequency_eV": 1.42, "rms_fermi_velocity_1e5_m_per_s": 3.35, "resistivity_times_mean_free_path_1e-16_ohm_m2": 134, "lowest_plasma_frequency_eV": 0.94, "highest_plasma_frequency_eV": 1.61, "resistivity_times_mean_free_path_along_best_axis_1e-16_ohm_m2": 123, "resistivity_times_mean_free_path_along_worst_axis_1e-16_ohm_m2": 161}, "ground_state": {"method": "r²SCAN", "program": "our DFT code", "energy_above_hull_meV_per_atom": 22, "magnetic_order_without_4f_moments": "none"}, "notes_on_the_results": {"notes": ["The plasma frequency is 1.61 eV in the ab plane and 0.94 along c, with a root mean square of 1.42. On their own k-mesh, these sums have 0.17 states per eV and atom at the Fermi level.", "The resistivity times λ is 123 × 10⁻¹⁶ Ω m² in the ab plane and 161 along c, with a harmonic mean of 134.", "In this method it has few carriers, whose number rests on a slight overlap of the bands, so these figures are only rough.", "The remaining notes are on the crystal's structure and ground state.", "The crystal lies 22 meV per atom above another structure of this formula, one built by analogy with a form of SmAuSn, in space group F-43m."]}, "run_times": {"this_property": ["Our DFT code, r²SCAN single point with band energies, 2 runs (6 atoms, 405 k-points): 16 s (bands at 56 k-points) and 25 s (bands at 120 k-points) on 4 vCPUs (AMD EPYC).", "Our DFT code, r²SCAN single point with band energies, 7 runs (6 atoms, 405 k-points): from 12 s (bands at 320 k-points) to 40 s (bands at 1,820 k-points) on 16 vCPUs (AMD EPYC), summing to 2.1 min.", "BoltzTraP2, band interpolation and Boltzmann transport, 5 runs (6 atoms, 4 bands): from 4 s (56 irreducible k-points) to 31 s (1,820 irreducible k-points) on 4 vCPUs (AMD EPYC), summing to 51 s.", "Together these used 40 vCPU-minutes."]}}